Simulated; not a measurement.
{"formula": "Sr2Ga2Sn3", "space_group": "Cmcm", "property": "Mössbauer parameters", "of": {"nucleus": "119Sn"}, "method": {"name": "r²SCAN", "program": "dft", "known_error": "In our tests its isomer shifts missed 27 measured ones by 0.12 mm/s on average, and its splittings were typically a quarter off, and too large for tin(II)."}, "notes": ["The parameters are for atoms at rest. Velocities are for the γ ray of 23.87 keV. The splitting has the sign of eQVzz, for the excited level's tabulated quadrupole moment Q of −132 mb (Stone, IAEA, INDC(NDS)-0833, 2021). A site's number counts its element's sites in the structure's order.", "The isomer shift is against CaSnO₃ or SnO₂, from the density at the nucleus by a straight line that is fitted to the measured shifts of 27 sites. How well it ranks similar crystals hasn't been tested.", "Spin–orbit coupling is left out, which can move the gradients at and beside Sn. In our tests it moved some heavy elements' by next to nothing, and Bi's in Bi₂Se₃ by over half."], "structure": {"cell": {"a": 4.999, "b": 21.186, "c": 7.557}, "sites": [["Sr", "4c", 0, 0.0445, 0.25], ["Sr", "4c", 0, 0.8394, 0.25], ["Ga", "8f", 0, 0.3054, 0.5518], ["Sn", "4c", 0, 0.2152, 0.25], ["Sn", "8f", 0, 0.433, 0.0603]], "relaxed_in": "r²SCAN", "starting_structure": "a calculated one from the Alexandria database"}, "values": {"sites": {"Sn1": {"isomer_shift_mm_per_s": 2.31, "quadrupole_splitting_mm_per_s": 0.9, "Vzz_1e21_V_per_m2": -9.98, "asymmetry": 0.73, "Vzz_axis": "along b"}, "Sn2": {"isomer_shift_mm_per_s": 2.14, "quadrupole_splitting_mm_per_s": 1.38, "Vzz_1e21_V_per_m2": -15.7, "asymmetry": 0.58, "Vzz_axis": "along a"}}, "mean_isomer_shift_mm_per_s": 2.2}, "ground_state": {"method": "r²SCAN", "program": "dft", "energy_above_hull_meV_per_atom": 116, "magnetic_order": "none"}, "notes_on_the_results": {"notes": ["By Löwdin's projections, Sn1's valence shell holds 1.36 s and 2.53 p electrons, of which the p orbital along the axis of Vzz holds 0.95 electrons, and the two across it 0.79 each on average; Sn2's valence shell holds 1.34 s and 2.82 p electrons, of which the p orbital along the axis of Vzz holds 1.13 electrons, and the two across it 0.84 each on average. These counts move charge from anions to cations, so they compare only between sites with like neighbours, and to about 0.03 electron. In our tests such counts followed large changes of a gradient, but not always those of about 10%. In a few test crystals an s electron was worth about +3.6 mm/s of shift, and a p electron −0.4.", "The remaining notes are on the crystal's structure and ground state.", "Another structure of this formula, one from Alexandria in space group C2/m, lies 60 meV per atom below the crystal."]}, "run_times": {"this_property": ["r²SCAN single point with electric field gradients, 2 runs (14 atoms): 12 s (240 k-points) and 19 s (480 k-points) on 16 vCPUs (Intel Xeon).", "r²SCAN single point (14 atoms, 240 k-points): 29 s on 16 vCPUs (Intel Xeon).", "Together these used 16 vCPU-minutes."]}}